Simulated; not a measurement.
{"formula": "AuAsO4", "space_group": "C2/c", "property": "point defect", "of": {"defect": "Ce on Au's site"}, "method": {"name": "r²SCAN supercell at one k-point, searched from several starting structures in PBEsol, corrected for its size, and set against HSE06's band edges", "program": "VASP 6.6.1, with our DFT code for the band edges and the permittivity, and pydefect 0.10.1 for the correction", "known_error": "Levels of a 4f shell weren't checked against measurement, but in r²SCAN Eu's lay 1.1 and 2.9 eV nearer the valence band, in two crystals, than an empirical model of spectra puts them; formation energies were 0.5 eV off for Schottky and Frenkel pairs, nearly all in halides, and a like calculation of neutral oxygen vacancies was 0.8 eV off."}, "notes": ["Charges from +1 to −3 were calculated, in a supercell of 48 atoms whose images lie 9.8 Å apart. There, at one mean-value k-point, away from Γ, VASP relaxed 18 defect structures with PBEsol, and then, with r²SCAN, the best at each charge that the defect held. A relaxation stops, often at its first step in the second functional, once it is predicted to gain under 4 meV more in the first or 8 meV in the second, and that gain is counted. One that runs out of steps may have up to 50 meV left. The size correction (after Kumagai and Oba) uses a static permittivity of 5.1 to 6.9 by axis.", "Where Ce has a partly filled d or f shell, its levels are less sure, since r²SCAN misplaces such a shell. Spin–orbit coupling is left out, though it is strong in the f shell of Ce.", "The remaining notes are on the crystal's structure and ground state.", "In our tests on compounds of Rh, Ir, Pd, Pt or Au with oxygen or a halogen, the gap in r²SCAN was typically 30 to 50% narrower than HSE06's, which may itself be too wide."], "caution": "Some of these results are doubtful; see the notes after them.", "values": {"host_band_gap_eV": 3.72, "stable_charges": [1, 0, -2], "further_charges_may_be_stable": true, "transition_levels": [{"charges": "+1/0", "above_valence_band_eV": 2.27, "below_conduction_band_eV": 1.45}, {"charges": "0/-2", "above_valence_band_eV": 3.26, "below_conduction_band_eV": 0.45}], "formation_energy_with_fermi_level_at_valence_band_top_eV": {"+1": -0.74, "0": 1.53, "-1": 4.83, "-2": 8.05}, "formation_energy_with_fermi_level_in_mid_gap_eV": 1.12, "growth_for_these_energies": {"chemical_potentials_from_elements_at_0_K_eV": {"Ce": -10.82, "Au": 0.0}, "in_equilibrium_with": ["elemental Au", "solid As₂O₅ from the Materials Project", "solid CeAs₂O₇ (structure by analogy)"]}, "unpaired_electrons": {"+1": 0, "0": 1, "-2": 1}, "capture_of_a_carrier": {"charge_before": 0, "captures": "hole", "zero_phonon_line_eV": 2.27, "relaxation_energy_eV": 0.4, "mean_phonon_energy_meV": 78, "huang_rhys_factor": 5.1, "classical_barrier_to_nonradiative_capture_eV": 2.21, "emission_peak_if_radiative_eV": 1.87, "emission_width_at_300_K_eV": 0.43}}, "structure": {"cell": {"a": 8.031, "b": 5.879, "c": 7.849, "beta": 96.33}, "sites": [["Au", "4c", 0.25, 0.25, 0], ["As", "4e", 0, 0.0658, 0.25], ["O", "8f", 0.0212, 0.2291, 0.0743], ["O", "8f", 0.1808, 0.0861, 0.7826]], "relaxed_in": "r²SCAN", "starting_structure": "a calculated one from the Materials Project"}, "ground_state": {"method": "r²SCAN", "program": "our DFT code", "energy_above_hull_meV_per_atom": 0, "magnetic_order": "none"}, "notes_on_the_results": {"notes": ["Aligned by the mean electrostatic potential, HSE06's valence-band top lies 0.89 eV below r²SCAN's, and its conduction-band bottom 0.52 eV above r²SCAN's, whose gap is 2.31 eV with the supercell's settings. These values leave out spin–orbit coupling, which widens the ground state's gap by 0.02 eV. Unless it is said below, a deep level stays put while those edges move, so its depth changes by that edge's shift.", "The level (0/−2) takes more than one electron at once, but there the charge −1 lies 0.04 eV higher, so near that a negative U isn't shown.", "At a charge of +1, it has 6 O at 2.16 to 2.55 Å, where Au had 4 O at 1.99 Å, and lies 1.1 Å off the site. At a charge of 0, with one unpaired electron and 65% of the atoms' spin on one Ce, it has 6 O at 2.22 to 2.55 Å, where Au had 4 O at 1.99 Å, and lies 1.1 Å off the site. At a charge of −2, with one unpaired electron and 57% of the atoms' spin on one Ce, it has 6 O at 2.22 to 2.52 Å, where Au had 4 O at 1.99 Å, and lies 1.1 Å off the site, and 2 O atoms have moved 0.6 to 0.8 Å off their sites.", "At a charge of −1 it or the atoms near it can rearrange, but the best such structure that was found misses being stable by 0.04 eV where it comes nearest: it has 6 O at 2.23 to 2.37 Å, where Au had 4 O at 1.99 Å, and lies 0.7 Å off the site, and 2 O atoms have moved 0.9 to 1.1 Å off their sites.", "By these energies the crystal can't form from O₂ at 1000 K and 1 bar (−1.10 eV for O), so the growth that needs the least of that gas is taken, whether or not it is the best.", "At a charge of 0 the defect can capture a hole from the valence-band top, which frees 2.27 eV. The atoms then move, by 1.4 amu^½ Å in mass-weighted distance, and give 0.40 eV to phonons, so the emission peaks at 1.87 eV. Of that relaxation, 0.14 eV is the correction for the cell's size, mostly for the ions' polarisation beyond it. The motion and its forces are only those within the cell. By the forces that set off that motion, the phonons' mean energy is 78 meV, and so the Huang–Rhys factor is 5.1. That makes the band 0.41 eV wide at half its height in the cold, and 0.43 eV at 300 K. The two states' parabolas cross 2.2 eV up, which is the classical barrier to capture without light. Any error in HSE06's gap passes into these energies. Stiff modes rule the phonons' mean energy, so the Huang–Rhys factor is a lower bound. This isn't the light of a transition within Ce's own d or f shells, which wasn't calculated. In our tests in GaN, this method's emission peaks were 0.15 to 0.9 eV too low.", "With the Fermi level at the valence-band top, the formation energy is 13.09 eV at a charge of −3. By these runs that charge is never stable, and in a larger cell the defect may not keep it.", "With the Fermi level less than 0.74 eV above the valence-band top its energy is below zero, so it would form until it had pushed the Fermi level back.", "The level (0/−2) lies inside r²SCAN's own conduction band, and would leave the gap if it moved with that edge to HSE06's. By this method, the last electron at a charge of −2 is bound hardly more deeply, if at all, than one that traps itself in the perfect crystal, which gains 0.61 eV with its self-interaction avoided. So it may belong or pass to the host, and that charge may not be stable. Places off the site weren't searched at a charge of +1, and so small an ion may lie lower at one. Only the nearest neighbours are listed, so longer bonds may be left out. HSE06 often makes so wide a gap too narrow, by a few tenths of an eV or, in the widest, by over 2 eV, so levels may lie further from one edge or both than is given, and one just inside the true gap may be missed. The edges' error also passes into the formation energies of charged states, and of those with a shallow or localised carrier."]}, "run_times": {"this_property": ["Our DFT code, r²SCAN single point (12 atoms, 48 k-points): 9 s on 4 vCPUs (AMD EPYC).", "Our DFT code, HSE06 single point with band energies (12 atoms, 48 k-points, bands at 3 k-points): 54 s on 16 vCPUs (AMD EPYC).", "Our DFT code, r²SCAN single point with band energies (12 atoms, 108 k-points, bands at 4 k-points): 12 s on 4 vCPUs (AMD EPYC).", "Our DFT code, r²SCAN DFPT Γ-point phonons, permittivity and Born charges with their ground state (12 atoms, 96 k-points, further k-points of its own for the field's response): 31 s on 16 vCPUs (AMD EPYC).", "pydefect, finite-size charge corrections, 21 runs: 2 to 3 s each on 4 vCPUs, summing to 55 s.", "Its runs, timed or not, include those on the perfect crystal, and any on an element, but not those behind its hull of competing phases."]}}